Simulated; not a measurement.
{"title": "ClF₃ breaking its Cl–F bond, on bare TiC(100)", "sort": "an etchant's dissociation", "process": "chemical etching, by neutral molecules or atoms in a vacuum, with no ions, light or solvent", "equation": "the surface + ClF₃(g) → ClF (on 1 Ti) + 2 F (each on 1 Ti)", "notation": "A star marks an atom that is bound to the rest of the solid, a dot a dangling bond, and (g) one molecule or atom in the gas.", "surface": "bare TiC(100).", "molecules": ["ClF₃, chlorine trifluoride"], "series": [{"series": "A molecule breaks one of its bonds on a bare surface (the surface: bare TiC(100))", "what_changes": "the etchant", "here": "ClF₃"}, {"series": "A molecule breaks one of its bonds on a bare surface (the etchant: ClF₃)", "what_changes": "the surface and its site", "here": "bare TiC(100)"}], "method": {"slab": "The slab was cut from the bulk crystal, with 4 atomic layers. The lowest 2 are held at the bulk's places. For this record DFT relaxed all but the 52 held atoms of the slab's 104 (Ti₅₂C₅₂), in a periodic cell of 11.02 by 11.02 Å at 90° (1.21 nm²) that is 22.5 Å high.", "dft": "Plane-wave PAW DFT, with a cutoff of 570 eV (around which the plane waves fade out), a 3×3 mesh of k-points centred on Γ, Gaussian smearing of 0.2 eV and a dipole correction. Each gas is one molecule in a box, at the same cutoff. Structures were converged on r²SCAN+rVV10's own forces, to 0.03 eV/Å unless a doubt says otherwise, by our optimiser, in which a learned potential only chooses the next point. Each energy is then a single point with a search for lower electronic states, magnetic ones included. The values in rev-vdW-DF2 and RPBE are such single points on r²SCAN+rVV10's structures, and not those methods' own minima or saddles. RPBE has no dispersion term, so can put a state that dispersion binds, as it does a large adsorbed molecule, far too high.", "search": "Paths were searched with the potential PET-MAD (PET-MAD-S 1.6, learned from r²SCAN without spin), with D3(BJ) added. From 6 choices of reacting atoms it relaxed 80 poses with the bonds half made, tried to climb from 1 of them to saddles, and drove the bonds from 10 other starts, and found 10 paths, repeats included. The choices were of these sorts: with only F drawn to Ti; with F drawn to Ti and Cl to C; with F drawn to Ti and Cl to Ti. One of the lowest paths was then tried in DFT. A lower path, or another reaction altogether, may exist. Any barrier between the gas and the path's start wasn't searched for in DFT. Beside those counts, a second search from 24 new starts, with another learned potential, offered DFT no further path. The lowest product was sought from poses of the whole gas, and then by 879 relaxations in another learned potential, with the fragments set down at random sites or as in like cases' products. DFT relaxed 1 of the forms that those searches gave. The times that are listed leave out those searches' runs on the potentials.", "zero_point_terms": "They are harmonic, from the vibrations of 14 atoms at and around the reacting bonds, with all the others held.", "warnings": "The optimiser's points go through the program's interface for dynamics, which can warn of a trajectory's energy whenever the search jumps to an unrelated structure. A real change of electronic state at a given structure shows against its single point, and is then listed as a doubt."}, "known_errors": ["This sort of step hasn't been checked against measurements. Where 17 saddles from the same search were set against experiments, mostly for small molecules on silicon and metals, r²SCAN+rVV10's energy from the gas was off by 0.38 eV on average (70% of their mean size), and too low in 16. In a related check of 14 measured bonds of H, O, Cl and I atoms to metals, r²SCAN+rVV10 overbound by a mean 12% (28% in the four with a halogen), where RPBE erred by 5%.", "In a random 44 steps with a whole barrier, a harder search from another seed moved that by a mean 0.04 eV (3%), and lowered no highest saddle by over 0.05 eV, but in two it found only a barrier 0.3 or 0.5 eV (5 or 48%) higher. Of eight with a partial or stray path, it lowered one by 1.05 eV (75% of those barriers' mean). Of 11 with no barrier, it gave a saddle in one. ", "Energies are electronic ones, extrapolated to no smearing, with no zero-point, thermal or entropy terms and no spin–orbit coupling. They hold for this slab and coverage, and the slab's size wasn't varied for this case."], "doubts": ["Some of these results are doubtful; see the notes after them."], "reacting_bonds": {"mechanism_searched": "One Cl–F bond parts. The halves were drawn towards open atoms of the surface, but are free to end anywhere, or to part further.", "site_and_mechanism": "with F drawn to Ti and Cl to Ti", "bonds_to_break": ["F107–Cl105"], "pairs_that_the_search_drew_together": ["Ti79–F107", "Ti80–Cl105"]}, "outcome": "No barrier was found along this path. DFT followed it downhill to the reacted state. It starts 0.61 eV below the reactants apart, with the gas's nearest atom 3.2 Å from one of the surface's. The lowest product found with the same fragments as the path's end is ClF (on 1 C and 2 Ti) + 2 F (each on 1 Ti). A separate search gave no usable product with just one of the gas's bonds parted.", "values": [{"quantity": "barrier from the path's start to its end", "definition": "No saddle was found, in r²SCAN+rVV10. The other methods didn't test that.", "eV": {"r²SCAN+rVV10": 0.0}}, {"quantity": "reaction energy", "definition": "The energy of the path's end less that of the reactants apart. It's negative where the step releases energy. The product is the minimum in which this path ends, and may not be the lowest.", "eV": {"r²SCAN+rVV10": -5.34, "rev-vdW-DF2": -4.96, "RPBE": -4.21}, "agreement": "The slab's 2 methods with dispersion agree on the sign, and span 0.38 eV, or 7% of r²SCAN+rVV10's value. RPBE, without dispersion, has the same sign as r²SCAN+rVV10.", "zero_point_term_to_add_eV": {"r²SCAN+rVV10": -0.02}}, {"quantity": "reaction energy to the lowest product found", "definition": "The energy of splitting into the same fragments, to the lowest product of a separate search over sites and conformers, which a learned potential proposed and DFT relaxed. No path to that product was calculated. This case's series take this value. In it Cl105 is bonded to F106, C92, Ti84 and Ti80; F107 is bonded to Ti79; F108 is bonded to Ti83.", "eV": {"r²SCAN+rVV10": -6.15, "rev-vdW-DF2": -5.76, "RPBE": -4.87}, "agreement": "The slab's 2 methods with dispersion agree on the sign, and span 0.39 eV, or 6% of r²SCAN+rVV10's value. RPBE, without dispersion, has the same sign as r²SCAN+rVV10."}], "states": {"about": "All of these are r²SCAN+rVV10's, unless a key names another method. An atom's number is its place in the cell, and a bonded neighbour is any atom within about 1.3 times the sum of the covalent radii, which at a saddle can be a mere contact. Energies count from the surface before the step, with any arriving gas far away. Where a molecule has no bound empty level, its LUMO is a state of its box. A d band's centre is taken from 10 eV below the Fermi level to 5 eV above. The dipole is the whole cell's, and is positive where its positive end is on top.", "in_order": [{"state": "the surface before the step", "is": "a minimum", "bonded_neighbours_Å": {"Ti79": "C66 2.08, C92 2.16, C102 2.16, C104 2.16, C101 2.16", "Ti80": "C67 2.08, C93 2.16, C92 2.16, C94 2.16, C102 2.16"}, "bader_charges_e": {"Ti79": 1.78, "Ti80": 1.78}, "work_function_eV": 4.5, "d_band_centres_from_the_fermi_level_eV": {"Ti79": 1.31, "Ti80": 1.31}, "dipole_e_Å": -0.26}, {"state": "the arriving gas", "is": "a molecule of ClF₃", "lengths_Å": {"F107–Cl105": 1.61}, "bonded_neighbours_Å": {"Cl105": "F107 1.61, F106 1.71, F108 1.71", "F107": "Cl105 1.61"}, "bader_charges_e": {"Cl105": 1.31, "F107": -0.37}, "homo_lumo_gap_eV": {"r²SCAN+rVV10": 3.45}}, {"state": "the path's start", "is": "no minimum, but the point from which DFT's free relaxation began, as the potential's search placed it", "energy_eV": -0.61, "lengths_Å": {"F107–Cl105": 2.05, "Ti79–F107": 3.15, "Ti80–Cl105": 4.08}}, {"state": "the path's end", "is": "a minimum", "energy_eV": -5.34, "lengths_Å": {"F107–Cl105": 3.2, "Ti79–F107": 1.8, "Ti80–Cl105": 2.66}, "bonded_neighbours_Å": {"Ti79": "F107 1.80, C92 2.17, C104 2.20, C101 2.21, C102 2.21, C66 2.42", "Ti80": "C67 2.14, C94 2.15, C102 2.16, C93 2.18, C92 2.20, Cl105 2.66", "Cl105": "F106 1.67, Ti80 2.66", "F107": "Ti79 1.80"}, "bader_charges_e": {"Ti79": 1.96, "Ti80": 1.81, "Cl105": 0.36, "F107": -0.67, "sum over the atoms from the gas": -1.41}, "work_function_eV": 5.59, "dipole_e_Å": -0.95, "other_bonds_since_the_reactants": "Ti84–F108 formed, and Cl105–F108 parted"}]}, "structures": {"about": "Positions in Å of the reacting groups and the atoms that hold them, with the vacuum along +z. The minima and saddles are r²SCAN+rVV10's. The slab is periodic in its plane, so two bonded atoms may be printed a cell apart.", "the path's start": "C66 9.32 8.47 10.34; C67 11.01 11.01 10.33; Ti79 9.32 8.48 12.50; Ti80 11.02 11.02 12.43; Ti84 13.56 9.32 12.42; C92 11.44 8.90 12.50; C93 13.14 11.44 12.50; C94 10.59 13.14 12.50; C101 7.20 8.05 12.51; C102 8.90 10.60 12.50; C104 9.75 6.35 12.51; Cl105 10.59 10.21 16.41; F106 9.20 11.30 16.55; F107 9.36 8.76 15.64; F108 11.98 9.12 16.25", "the path's end": "C66 9.32 8.47 10.29; C67 11.02 11.01 10.33; Ti79 9.32 8.47 12.71; Ti80 11.02 11.03 12.47; Ti84 13.55 9.32 12.65; C92 11.44 8.87 12.46; C93 13.15 11.49 12.46; C94 10.60 13.14 12.49; C101 7.16 8.04 12.49; C102 8.89 10.63 12.49; C104 9.75 6.32 12.49; Cl105 11.44 10.74 15.08; F106 10.11 11.59 15.62; F107 9.27 8.46 14.51; F108 13.36 9.52 14.51"}, "notes_on_the_results": {"doubts": ["By the path's end, Cl105–F108 parted too. The search didn't ask for that, and the energies include it."]}, "run_times": ["search for the step's paths with the learned potential PET-MAD and D3(BJ) (108 atoms): 819 s on 16 vCPUs (AMD EPYC).", "starts for a second search with the learned potential PET-MAD and D3(BJ) (108 atoms): 503 s on 8 vCPUs (AMD EPYC).", "searches for saddles and their ends with a learned potential, and not DFT (108 atoms): 16 s on one shared H100.", "r²SCAN+rVV10 relaxation, with the learned potential PET-MAD choosing the steps, 2 runs (104 to 108 atoms): 275 to 503 s each on 16 vCPUs (AMD EPYC 9755, Intel Xeon).", "r²SCAN+rVV10 single point, with a search for lower electronic states, 4 runs (104 to 108 atoms): 707 to 1,086 s each on 16 vCPUs (AMD EPYC, AMD EPYC 9755, AMD EPYC 9R45, Intel Xeon 6975P-C).", "r²SCAN+rVV10 relaxation of a molecule in the DFT code, with the learned potential PET-MAD choosing the steps (4 atoms): 16 s on 8 vCPUs (AMD EPYC).", "r²SCAN+rVV10 single point of a molecule in the DFT code, with a search for lower electronic states (4 atoms): 16 s on 8 vCPUs (AMD EPYC).", "r²SCAN+rVV10 search for saddles and their ends in the DFT code, with the learned potential PET-MAD choosing the steps (108 atoms): 3,334 s on 16 vCPUs (Intel Xeon).", "r²SCAN+rVV10 search for saddles and their ends in the DFT code, with the learned potential PET-MAD choosing the steps (108 atoms): 5,158 s on 32 vCPUs (Intel Xeon).", "r²SCAN+rVV10 single point, with a search for lower electronic states, 2 runs (108 atoms): 412 to 550 s each on 32 vCPUs (AMD EPYC).", "rev-vdW-DF2 single point, with a search for lower electronic states, 3 runs (104 to 108 atoms): 845 to 1,571 s each on 16 vCPUs (Intel Xeon, Intel Xeon Platinum 8488C).", "RPBE single point, with a search for lower electronic states, 3 runs (104 to 108 atoms): 387 to 429 s each on 16 vCPUs (AMD EPYC, Intel Xeon 6975P-C).", "rev-vdW-DF2 single point of a molecule in the DFT code, with a search for lower electronic states (4 atoms): 15 s on 8 vCPUs (AMD EPYC).", "RPBE single point of a molecule in the DFT code, with a search for lower electronic states (4 atoms): 6 s on 8 vCPUs (AMD EPYC).", "r²SCAN+rVV10 force constants by finite differences in the DFT code, 2 runs (104 to 108 atoms): 2,640 to 4,452 s each on 16 vCPUs (AMD EPYC, Intel Xeon).", "r²SCAN+rVV10 force constants by finite differences in the DFT code (4 atoms): 137 s on 8 vCPUs (Intel Xeon)."]}